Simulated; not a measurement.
{"formula": "Mg3In6Ga2", "space_group": "I4/mmm", "property": "electric field gradients and quadrupole couplings", "method": {"name": "r²SCAN", "program": "dft", "known_error": "In our tests on 74 crystals, 83 quadrupole couplings of various elements lay typically 10% from the measured ones, and within 25% four times in five, though small ones can be far off."}, "notes": ["The gradients are for atoms at rest. Vzz is the tensor's principal value of largest size. A coupling is the size of eQVzz/h, for the isotope's tabulated quadrupole moment Q (Stone, IAEA, INDC(NDS)-0833, 2021). A site's number counts its element's sites in the structure's order.", "Spin–orbit coupling is left out, which can move the gradients at and beside In. In our tests it moved some heavy elements' by next to nothing, and Bi's in Bi₂Se₃ by over half."], "caution": "Some of these results are doubtful; see the notes after them.", "structure": {"cell": {"a": 4.308, "c": 28.829}, "sites": [["Mg", "2a", 0, 0, 0], ["Mg", "4e", 0, 0, 0.162], ["In", "4e", 0, 0, 0.2646], ["In", "8g", 0, 0.5, 0.0758], ["Ga", "4e", 0, 0, 0.3572]], "relaxed_in": "r²SCAN", "starting_structure": "a calculated one from the Alexandria database"}, "values": {"sites": {"Mg1": {"Vzz_1e21_V_per_m2": -0.82, "asymmetry": 0.0, "isotope": "25Mg", "quadrupole_coupling_size_MHz": 3.93, "highest_NQR_line_MHz": 1.18}, "Mg2": {"Vzz_1e21_V_per_m2": -0.38, "asymmetry": 0.0, "isotope": "25Mg", "quadrupole_coupling_size_MHz": 1.82, "highest_NQR_line_MHz": 0.547}, "In1": {"Vzz_1e21_V_per_m2": -13.8, "asymmetry": 0.0, "isotope": "115In", "quadrupole_coupling_size_MHz": 258, "highest_NQR_line_MHz": 43.0}, "In2": {"Vzz_1e21_V_per_m2": -3.24, "asymmetry": 0.59, "isotope": "115In", "quadrupole_coupling_size_MHz": 60.6, "highest_NQR_line_MHz": 9.8}, "Ga": {"Vzz_1e21_V_per_m2": -2.26, "asymmetry": 0.0, "Vzz_axis": "along c (towards a neighbouring In)", "isotope": "69Ga", "quadrupole_coupling_size_MHz": 9.35, "highest_NQR_line_MHz": 4.67}}}, "ground_state": {"method": "r²SCAN", "program": "dft", "energy_above_hull_meV_per_atom": 82, "magnetic_order": "none"}, "notes_on_the_results": {"notes": ["At Ga, a coarser mesh of k-points changes the gradient by 18%.", "By Löwdin's projections, Ga's p orbital along the axis of Vzz holds 0.80 electrons, and the two across it 0.87 each on average. These counts move charge from anions to cations, so they compare only between sites with like neighbours, and to about 0.03 electron. In our tests an imbalance of under 0.2 electron followed the gradient poorly.", "At Mg1, Mg2, In1 and In2, a coarser mesh of k-points may change the gradient by up to a quarter, or by 0.04 × 10²¹ V/m² where it is small."]}, "run_times": {"this_property": ["r²SCAN single point with electric field gradients (11 atoms, 675 k-points): 5 s on 16 vCPUs (AMD EPYC).", "r²SCAN single point with electric field gradients (11 atoms, 324 k-points): 32 s on 4 vCPUs (Intel Xeon).", "r²SCAN single point (11 atoms, 324 k-points): 54 s on 4 vCPUs (Intel Xeon).", "Together these used 7.1 vCPU-minutes."]}}